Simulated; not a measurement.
{"formula": "Y2SnAs", "space_group": "Cmcm", "property": "plasma frequency and Fermi velocity", "method": {"name": "r²SCAN+rVV10", "program": "The DFT code and BoltzTraP2 26.3.1", "known_error": "In our tests on 28 metals, its plasma frequencies missed the measured ones by 13% in the median and were mostly too high, most of all in the magnets Fe and FeSn, at 1.7 and 2.6 times the measured."}, "notes": ["BoltzTraP2 interpolated the bands from 192 irreducible k-points. The sums over the Fermi surface are at 300 K, without spin–orbit coupling. The plasma frequency is Drude's, unscreened. All electrons are taken to have one mean free path λ, which isn't calculated. Correlations that make electrons heavier are left out."], "structure": {"cell": {"a": 4.309, "b": 23.023, "c": 4.191}, "sites": [["Y", "4c", 0, 0.0677, 0.25], ["Y", "4c", 0, 0.3115, 0.25], ["Sn", "4c", 0, 0.4532, 0.25], ["As", "4c", 0, 0.1887, 0.25]], "relaxed_in": "r²SCAN+rVV10", "starting_structure": "a calculated one from the Alexandria database"}, "values": {"plasma_frequency_eV": 2.75, "rms_fermi_velocity_1e5_m_per_s": 4.59, "resistivity_times_mean_free_path_1e-16_ohm_m2": 33.5, "lowest_plasma_frequency_eV": 2.07, "highest_plasma_frequency_eV": 3.67, "resistivity_times_mean_free_path_along_best_axis_1e-16_ohm_m2": 18.5, "resistivity_times_mean_free_path_along_worst_axis_1e-16_ohm_m2": 56.7}, "ground_state": {"method": "r²SCAN+rVV10", "program": "dft", "energy_above_hull_meV_per_atom": 32, "magnetic_order": "none"}, "notes_on_the_results": {"notes": ["The plasma frequency is 3.67 eV along c, 2.24 along b and 2.07 along a, with a root mean square of 2.75. On their own k-mesh, these sums have 0.36 states per eV and atom at the Fermi level.", "The resistivity times λ is 18.5 × 10⁻¹⁶ Ω m² along c, 56.0 along b and 56.7 along a, with a harmonic mean of 33.5."]}, "run_times": {"this_property": ["r²SCAN+rVV10 single point with band energies, 3 runs (8 atoms, 270 k-points): from 7 s (bands at 192 k-points) to 10 s (bands at 320 k-points) on 16 vCPUs (AMD EPYC), summing to 26 s.", "BoltzTraP2, band interpolation and Boltzmann transport, 2 runs (8 atoms, 4 bands): 4 s (80 irreducible k-points) and 4 s (192 irreducible k-points) on 4 vCPUs (Intel Xeon).", "Together these used 7.5 vCPU-minutes."]}}